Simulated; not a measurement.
{"formula": "YMgInS4", "space_group": "Imma", "property": "self-trapping of a carrier as a small polaron", "of": {"carrier": "electron"}, "method": {"name": "r²SCAN supercell at one k-point, searched from several distortions in PBEsol, with the carrier's self-interaction avoided by taking its energy from an orbital of the distorted, neutral cell and its forces from a run with a twentieth of it", "program": "VASP 6.6.1, with our DFT code for the permittivities", "known_error": "In 34 cases in oxides and halides, of which only three were free holes, it agreed with measurement on whether a carrier traps itself."}, "notes": ["A starting distortion around a single atom was calculated for In and Y, and for no other element.", "Only a few of the crystal's bonds and sites were distorted, so a trap elsewhere isn't ruled out.", "The remaining notes are on the crystal's structure and ground state.", "The gap in r²SCAN is typically 20 to 30% too narrow, by our tests."], "values": {"trapping_energy_eV": 0.0}, "structure": {"cell": {"a": 7.718, "b": 7.772, "c": 10.917}, "sites": [["Y", "4a", 0, 0, 0], ["Mg", "4c", 0.25, 0.25, 0.25], ["In", "4e", 0, 0.25, 0.6317], ["S", "8h", 0, 0.0213, 0.2485], ["S", "8i", 0.2446, 0.25, 0.0089]], "relaxed_in": "r²SCAN", "starting_structure": "a calculated one from the Alexandria database"}, "ground_state": {"method": "r²SCAN", "program": "our DFT code", "energy_above_hull_meV_per_atom": 28, "magnetic_order": "none"}, "notes_on_the_results": {"notes": ["The supercell has 56 atoms, and its images lie 11.0 Å apart. In that cell, at one mean-value k-point, away from Γ, VASP relaxed two starting distortions with PBEsol, in which none bound the electron, and then the likeliest of them with r²SCAN. In r²SCAN, at that k-point, the undistorted cell's lowest empty orbital is 37% on In, 37% on Y and 24% on S, counting only what lies within spheres about the atoms, which would miss much of it if it is s-like.", "No self-trapped electron was found. From the likeliest starting structure it spread too far to count as localised in both functionals, even when the forces that it exerts on the atoms were artificially increased. So the trapping energy is given as 0. A large polaron, wider than the cell, isn't ruled out."]}, "run_times": {"this_property": ["Our DFT code, r²SCAN single point (14 atoms, 3×3×3 k-mesh): 11 s on 4 vCPUs (Intel Xeon).", "Our DFT code, r²SCAN DFPT Γ-point phonons, permittivity and Born charges with their ground state (14 atoms, 4×4×4 k-mesh, 5×5×5 k-mesh for the density and further k-points of its own for the field's response): 68 s on 16 vCPUs (AMD EPYC)."]}}